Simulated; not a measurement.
{"material": "amorphous SiO₂/largely crystalline HfO₂ with an oxide layer of 75% Mg and 25% Sr", "family": "dipole layers between amorphous silica and largely crystalline hafnia", "design": {"dopant": "Sr", "codopant": "Mg", "share": 75}, "added_cations_1e14_per_cm2": {"Mg": 5.44, "Sr": 1.81}, "method": "Learned potentials made this structure. NEP89 quenched the two films, and PET-MAD relaxed them, and then, with every mass set to 25 u, melted the middle of the stack at 5000 K, held it at 3200 K for 4.5 ps, cooled it to 1400 K in 9 ps and then to 100 K, and relaxed it. r²SCAN at 500 eV (PAW, Γ point, dipole correction) then relaxed it for up to 12 steps, towards 0.12 eV/Å. Atoms tagged 0 stayed where the potentials put them, and those tagged 2 moved as one body. The undoped stacks' and crystalline oxides' values were calculated beforehand in the DFT code, with the same PAW files. A threshold shift is the vacuum step of a blank, which is the same stack with a layer of HfO₂, less this stack's.", "check_against_measurements": "This method missed its check: for six elements, differences between mean shifts were 0.32 V off, where 0.25 was allowed and predicting no change gives 0.44. That supports a large change's direction, and not its size. The other quantities are unchecked. Measured with Sr alone, in other stacks: the most negative of five caps of unknown dose (Kirsch et al., Applied Physics Letters, 2008), whose shifts were 0.25 to 0.6 V in size (Sivasubramani et al., VLSI Symposium 2007).", "limits": "There is no silicon channel, gate metal or fixed charge, and the layer was put at the interface by hand. The potentials have no explicit long-range electrostatics. PET-MAD's energies favour large dipoles more than r²SCAN's do, so it probably exaggerates differences between layers. The slab's free faces can set its gap. The melt's height is fixed by an assumed volume for each oxide, which the added thickness mostly repeats.", "note": "This is one small glass. Its step scatters from glass to glass by 0.6 to 1.2 V, depending on the layer, so only the mean of many is a prediction. A state's shares are as the DFT code divides it among the atoms, and another division would give other shares.", "zero_of_the_shifts": "The blank only adds HfO₂ to HfO₂, which should shift nothing, yet its vacuum step lies 0.26 ± 0.05 V from that of the stack with no layer, for an unknown cause. So the zero of these shifts is unsure by about that much, and those from the blank were mostly more negative than the measured ones.", "threshold_shift_of_all_cells_V": {"mean": -0.595, "standard_error": 0.08, "cells": 128, "mean_from_the_stack_with_no_layer": -0.33}, "r2SCAN": {"vacuum_step_hafnia_less_silica_eV": -1.389, "slab_gap_eV": 4.122, "highest_filled_state_shares": {"O": 0.95, "Si": 0.0, "Hf": 0.03, "Mg": 0.01, "Sr": 0.01}, "lowest_empty_state_shares": {"O": 0.39, "Si": 0.0, "Hf": 0.61, "Mg": 0.0, "Sr": 0.0}, "threshold_shift_V": -0.538, "largest_force_left_eV_per_angstrom": 0.11, "dopants": {"Mg": {"effective_coordination_number": 4.49, "oxygen_bond_angstrom": 2.041, "share_of_its_oxygens_on_Si": 0.33, "share_of_its_oxygens_on_Hf": 0.76}, "Sr": {"effective_coordination_number": 6.34, "oxygen_bond_angstrom": 2.599, "share_of_its_oxygens_on_Si": 0.67, "share_of_its_oxygens_on_Hf": 0.47}}, "Si_O_Si_bridges": 44, "oxygens_on_one_Si": 8, "O_O_bonds": 0}, "structure_from_the_learned_potentials": {"cell_angstrom": [10.5, 10.5, 28.0], "elements": "O O O O Si O O Si Si Si O O Si O O O O Si Si O O O O O Si Si O Si O O O O O Si Si Si O Si Si Si Si O O O O O O Si O O O O O O O O O O Si Si Si O O Si O O Si O O O Si O O O O O Hf O O Hf O O O O Hf O O O O O O O Hf O Hf O Hf O O Hf O O Hf Hf Hf Hf O Hf Hf O O Hf O O Hf O O O O O O Hf Hf O Hf O O O O O Hf Hf Hf O O Hf O Hf O O Hf O O O O O Mg Sr Mg O Sr O Mg Mg Mg Mg O O O O", "tags": "1011010000011000100100010110010101111111100011011001010111101110100100012111122221221221111122111222111211122112121221212111211212122222122112221111111111111111", "positions_angstrom": [[2.841, 7.089, 9.879], [8.428, 9.501, 7.334], [1.27, 2.731, 9.457], [0.814, 6.405, 13.135], [6.46, 1.243, 5.858], [7.604, 6.931, 11.45], [7.334, 5.438, 5.575], [0.918, 10.482, 6.372], [5.293, 10.36, 8.103], [8.407, 6.592, 6.033], [3.147, 2.494, 5.941], [7.045, 5.873, 13.647], [6.813, 8.226, 10.906], [2.041, 4.934, 5.911], [6.105, 4.55, 7.825], [6.341, 0.931, 7.45], [4.812, 0.046, 9.7], [0.314, 2.493, 8.185], [7.405, 8.448, 8.03], [2.194, 10.009, 9.825], [0.814, 1.424, 7.095], [8.409, 8.034, 5.203], [5.873, 8.886, 7.641], [4.732, 5.372, 9.92], [0.693, 5.272, 6.779], [7.218, 0.63, 11.998], [6.0, 1.715, 12.097], [3.574, 0.929, 5.986], [9.287, 2.164, 8.578], [5.263, 2.972, 9.944], [3.861, 0.274, 7.462], [3.739, 9.921, 12.096], [2.281, 0.068, 5.474], [0.828, 9.467, 9.177], [0.336, 7.828, 13.902], [0.397, 5.223, 12.073], [6.48, 2.414, 16.69], [1.319, 6.692, 9.523], [9.346, 1.225, 9.964], [7.753, 5.499, 12.24], [3.441, 0.092, 10.68], [7.872, 6.982, 7.525], [10.147, 10.115, 5.424], [5.003, 0.852, 5.188], [6.826, 9.502, 11.972], [0.442, 8.022, 9.732], [0.218, 3.897, 7.444], [5.731, 3.286, 11.52], [4.713, 3.878, 12.594], [9.927, 5.966, 6.008], [1.153, 6.205, 8.007], [5.317, 7.85, 10.461], [7.592, 0.254, 5.198], [2.737, 1.618, 11.176], [3.555, 4.084, 7.952], [7.895, 1.005, 10.568], [3.958, 6.653, 12.277], [9.312, 5.054, 12.287], [1.318, 2.46, 11.058], [6.264, 4.364, 6.193], [4.193, 6.687, 10.682], [10.062, 10.372, 9.538], [0.712, 5.622, 10.545], [4.898, 4.13, 8.865], [10.353, 1.673, 11.26], [6.743, 2.852, 5.743], [3.355, 4.049, 6.326], [1.22, 3.746, 12.089], [0.94, 9.397, 7.576], [4.732, 4.597, 5.638], [8.635, 9.6, 5.725], [7.605, 8.701, 9.596], [4.519, 9.353, 20.997], [8.146, 7.598, 19.068], [1.454, 0.95, 13.826], [1.034, 3.786, 18.116], [8.11, 1.688, 15.379], [7.288, 0.606, 22.756], [1.99, 9.351, 20.79], [0.748, 2.353, 22.379], [7.288, 7.609, 22.768], [8.323, 3.399, 14.661], [7.288, 4.102, 22.762], [4.845, 4.107, 22.805], [5.15, 0.764, 16.686], [4.844, 7.601, 22.807], [4.523, 2.355, 20.991], [9.848, 0.385, 15.43], [8.49, 0.51, 19.136], [6.06, 4.021, 18.683], [6.441, 0.392, 15.22], [2.912, 7.587, 19.099], [5.993, 2.354, 22.385], [9.766, 9.352, 20.999], [4.663, 4.356, 17.257], [3.316, 4.144, 19.161], [7.373, 2.365, 18.58], [4.846, 0.605, 22.807], [7.239, 5.862, 20.807], [5.992, 9.353, 22.388], [8.965, 2.278, 17.25], [5.55, 6.429, 17.804], [1.626, 10.428, 15.464], [0.743, 5.854, 22.381], [2.318, 2.315, 18.519], [2.005, 9.404, 18.628], [1.304, 0.814, 17.446], [3.405, 7.603, 21.276], [5.987, 5.854, 22.388], [8.526, 4.135, 19.184], [6.029, 0.788, 18.614], [8.652, 7.605, 21.29], [0.169, 6.214, 18.066], [7.238, 9.355, 20.803], [7.181, 5.74, 18.704], [4.522, 5.855, 20.988], [10.1, 4.107, 22.81], [3.143, 5.794, 17.006], [2.041, 7.606, 22.754], [5.388, 9.215, 17.387], [9.768, 5.857, 20.995], [1.97, 5.675, 18.642], [7.063, 9.509, 18.642], [3.152, 0.517, 19.192], [3.408, 4.104, 21.273], [2.609, 8.883, 16.807], [8.163, 9.209, 17.007], [1.995, 2.356, 20.79], [3.801, 2.495, 17.166], [2.041, 4.1, 22.747], [4.222, 7.639, 16.716], [3.41, 0.604, 21.274], [8.656, 4.105, 21.288], [10.101, 0.605, 22.808], [9.77, 2.357, 20.996], [0.746, 9.351, 22.38], [1.728, 8.622, 14.272], [8.658, 0.604, 21.285], [2.041, 0.601, 22.744], [8.263, 5.721, 16.948], [9.491, 7.604, 17.261], [1.992, 5.86, 20.794], [10.099, 7.602, 22.812], [7.243, 2.359, 20.801], [4.616, 7.576, 14.816], [0.112, 9.064, 18.112], [7.32, 4.871, 15.308], [3.733, 1.75, 13.471], [9.733, 4.249, 17.617], [8.231, 0.772, 13.244], [7.693, 8.855, 14.442], [9.888, 8.855, 13.101], [4.962, 5.625, 13.721], [10.172, 0.356, 13.259], [3.511, 8.345, 13.3], [9.802, 0.399, 17.521], [9.998, 7.521, 15.306], [3.552, 0.455, 15.48], [5.34, 4.735, 15.486], [7.052, 4.243, 11.464]]}, "structure_after_r2SCAN": {"cell_angstrom": [10.5, 10.5, 28.0], "elements": "O O O O Si O O Si Si Si O O Si O O O O Si Si O O O O O Si Si O Si O O O O O Si Si Si O Si Si Si Si O O O O O O Si O O O O O O O O O O Si Si Si O O Si O O Si O O O Si O O O O O Hf O O Hf O O O O Hf O O O O O O O Hf O Hf O Hf O O Hf O O Hf Hf Hf Hf O Hf Hf O O Hf O O Hf O O O O O O Hf Hf O Hf O O O O O Hf Hf Hf O O Hf O Hf O O Hf O O O O O Mg Sr Mg O Sr O Mg Mg Mg Mg O O O O", "tags": "1011010000011000100100010110010101111111100011011001010111101110100100012111122221221221111122111222111211122112121221212111211212122222122112221111111111111111", "positions_angstrom": [[2.783, 6.97, 9.944], [8.428, 9.501, 7.334], [1.32, 2.625, 9.428], [0.897, 6.04, 13.005], [6.46, 1.243, 5.858], [7.479, 6.735, 11.431], [7.334, 5.438, 5.575], [0.918, 10.482, 6.372], [5.293, 10.36, 8.103], [8.407, 6.592, 6.033], [3.147, 2.494, 5.941], [7.072, 5.544, 13.591], [6.769, 8.06, 10.834], [2.041, 4.934, 5.911], [6.105, 4.55, 7.825], [6.341, 0.931, 7.45], [4.809, -0.03, 9.696], [0.314, 2.493, 8.185], [7.405, 8.448, 8.03], [2.182, 9.858, 9.83], [0.814, 1.424, 7.095], [8.409, 8.034, 5.203], [5.873, 8.886, 7.641], [4.747, 5.298, 9.952], [0.693, 5.272, 6.779], [7.204, 0.418, 11.892], [5.99, 1.511, 12.036], [3.574, 0.929, 5.986], [9.287, 2.164, 8.578], [5.225, 2.865, 9.842], [3.861, 0.274, 7.462], [3.754, 9.719, 12.07], [2.281, 0.068, 5.474], [0.803, 9.372, 9.169], [0.345, 7.413, 13.723], [0.375, 4.952, 11.938], [6.442, 1.728, 16.468], [1.272, 6.598, 9.542], [9.322, 1.136, 9.902], [7.718, 5.263, 12.135], [3.442, -0.082, 10.673], [7.872, 6.982, 7.525], [10.147, 10.115, 5.424], [5.003, 0.852, 5.188], [6.77, 9.312, 11.904], [0.399, 7.933, 9.743], [0.218, 3.897, 7.444], [5.685, 3.064, 11.424], [4.635, 3.636, 12.472], [9.927, 5.966, 6.008], [1.153, 6.205, 8.007], [5.28, 7.764, 10.325], [7.592, 0.254, 5.198], [2.738, 1.426, 11.173], [3.555, 4.084, 7.952], [7.86, 0.858, 10.468], [4.06, 6.528, 12.254], [9.28, 4.85, 12.146], [1.329, 2.258, 11.003], [6.264, 4.364, 6.193], [4.179, 6.613, 10.667], [10.028, 10.28, 9.478], [0.645, 5.423, 10.425], [4.898, 4.13, 8.865], [10.346, 1.526, 11.186], [6.743, 2.852, 5.743], [3.355, 4.049, 6.326], [1.222, 3.534, 12.019], [0.94, 9.397, 7.576], [4.732, 4.597, 5.638], [8.635, 9.6, 5.725], [7.644, 8.576, 9.6], [4.549, 8.534, 20.746], [8.2, 6.814, 18.844], [1.433, 0.611, 13.773], [1.047, 2.993, 17.911], [8.125, 1.107, 15.183], [7.318, -0.212, 22.505], [2.02, 8.532, 20.539], [0.778, 1.534, 22.128], [7.317, 6.79, 22.517], [8.422, 2.866, 14.595], [7.317, 3.283, 22.511], [4.874, 3.288, 22.554], [5.186, -0.012, 16.44], [4.874, 6.782, 22.556], [4.553, 1.536, 20.74], [9.824, -0.251, 15.22], [8.51, -0.287, 18.904], [6.092, 3.254, 18.474], [6.516, -0.31, 15.02], [2.951, 6.798, 18.815], [6.023, 1.535, 22.134], [9.796, 8.534, 20.748], [4.724, 3.57, 17.013], [3.363, 3.338, 18.908], [7.381, 1.606, 18.355], [4.876, -0.213, 22.556], [7.269, 5.043, 20.556], [6.021, 8.534, 22.137], [8.967, 1.523, 17.061], [5.566, 5.648, 17.627], [1.653, 9.912, 15.283], [0.772, 5.035, 22.13], [2.36, 1.545, 18.299], [1.994, 8.639, 18.395], [1.282, 0.08, 17.266], [3.435, 6.784, 21.025], [6.017, 5.035, 22.137], [8.569, 3.366, 18.933], [6.072, 0.028, 18.355], [8.682, 6.786, 21.039], [0.235, 5.438, 17.722], [7.267, 8.536, 20.552], [7.218, 4.972, 18.476], [4.552, 5.036, 20.737], [10.13, 3.288, 22.558], [3.166, 4.983, 16.766], [2.071, 6.788, 22.503], [5.395, 8.461, 17.216], [9.798, 5.038, 20.744], [1.99, 4.862, 18.384], [7.087, 8.728, 18.413], [3.184, -0.27, 18.936], [3.438, 3.286, 21.022], [2.635, 8.204, 16.596], [8.162, 8.438, 16.773], [2.024, 1.537, 20.539], [3.79, 1.726, 16.864], [2.071, 3.282, 22.496], [4.197, 6.893, 16.637], [3.44, -0.215, 21.022], [8.686, 3.287, 21.037], [10.131, -0.214, 22.557], [9.8, 1.538, 20.744], [0.776, 8.532, 22.129], [1.715, 8.225, 14.096], [8.688, -0.214, 21.034], [2.071, -0.218, 22.493], [8.283, 5.025, 16.728], [9.506, 6.849, 17.019], [2.022, 5.041, 20.544], [10.129, 6.783, 22.561], [7.273, 1.54, 20.55], [4.619, 7.009, 14.759], [0.108, 8.305, 17.896], [7.33, 4.315, 15.089], [3.692, 1.532, 13.483], [9.759, 3.482, 17.331], [8.288, 0.481, 13.075], [7.728, 8.225, 14.226], [9.896, 8.418, 12.902], [4.929, 5.291, 13.637], [10.191, -0.08, 13.131], [3.621, 8.149, 13.345], [9.768, -0.383, 17.279], [10.005, 6.984, 15.078], [3.638, -0.298, 15.146], [5.361, 4.077, 15.251], [7.017, 4.009, 11.376]]}, "run_times": ["melt and quench of 2 cells with the learned potential PET-MAD, 64 runs (160 atoms): 2,382 to 5,599 s each on 4 vCPUs (AMD EPYC, Intel Xeon).", "r²SCAN relaxation, 128 runs (160 atoms): 110 to 929 s each on 16 vCPUs (AMD EPYC, Intel Xeon).", "HSE06 single point, 4 runs (160 atoms): 426 to 671 s each on 16 vCPUs (AMD EPYC)."]}